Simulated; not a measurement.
{"formula": "YbAu", "space_group": "Pnma", "property": "orbital make-up of the electronic states", "method": {"name": "r²SCAN, with Löwdin's projections of the states", "program": "our DFT code", "known_error": "In our tests on 61 crystals, our DFT code and VASP agreed within 0.05 eV on a centre and 1 point on a share nine times in ten, but another choice of orbitals often changes a share by 10 to 60% of itself, and typically moves a centre by 0.1 eV, or by 0.3 for an early metal's d and 0.7 for a metal's p."}, "notes": ["Our DFT code projects the states on free atoms' orbitals, made orthogonal by Löwdin's method, and our own script averages over energy, so counts and shares are approximate.", "A shell's centre is the mean energy of the middle 80% of its filled states, over all its element's atoms, and its marks are the means around their 10% and 90% points. Its count includes its share of the bonds, so a formally empty shell has one too.", "Energies are from the Fermi level, and states are counted down to −12 eV, or −17 for Yb 5d. A shell may have gaps between its marks, so its centre is a mean and needn't be a level. Weight in a distant band can pull a mark far out, and the centre too.", "Densities of states are of both spins, and are converged to about 5%, except beside narrow peaks and in dips. Those at the Fermi level are averaged over about 0.1 eV, so beside a steep edge they take in its tail.", "The rest of the states lies in shells that aren't named, such as most elements' outer s, or in no orbital, as between the atoms. Most metals' empty p shells aren't projected on, so their neighbours' counts and shares take in part of that weight.", "The d shell of Yb is wide enough to take in part of the neighbours' states, so its weight in the filled states and at the Fermi level can be too high.", "These states are calculated without spin–orbit coupling, which would split Au 5d and Yb 4f.", "The remaining notes are on the crystal's structure and ground state.", "r²SCAN binds trivalent Yb too weakly, by about 0.6 eV for each Yb atom beyond its usual error, and divalent YbCl₂ by 0.4, in our tests against measurement. It also puts Yb's filled 4f levels too high, which narrows the gap of a compound of divalent Yb or closes it."], "structure": {"cell": {"a": 7.293, "b": 4.549, "c": 5.777}, "sites": [["Yb", "4c", 0.181, 0.25, 0.1402], ["Au", "4c", 0.0423, 0.25, 0.6497]], "relaxed_in": "r²SCAN", "starting_structure": "a calculated one from the Materials Project"}, "values": {"filled_shells": {"Yb 5d": {"electrons_per_atom": 1.8, "centre_eV": -3.06, "lower_mark_eV": -6.1, "upper_mark_eV": -0.4}, "Yb 4f": {"electrons_per_atom": 13.8, "centre_eV": -0.3, "lower_mark_eV": -0.4, "upper_mark_eV": -0.2}, "Au 5d": {"electrons_per_atom": 9.6, "centre_eV": -5.04, "lower_mark_eV": -5.9, "upper_mark_eV": -4.1}}, "states_at_the_fermi_level_per_eV_per_atom": 0.79, "mean_states_per_eV_per_atom_in_ranges_from_the_fermi_level": {"−1.5 to 0 eV": 4.93, "−0.3 to 0 eV": null, "0 to 0.3 eV": 0.66, "0 to 1.5 eV": 0.67}, "shares_at_the_fermi_level_percent": {"Yb 4f": 51, "Yb 5d": 30, "Au 5d": 3, "the rest": 16}, "states_at_the_fermi_level_per_eV_per_atom_of_its_element": {"Yb 5d": 0.48, "Yb 4f": 0.8, "Au 5d": 0.04}}, "ground_state": {"method": "r²SCAN", "program": "our DFT code", "energy_above_hull_meV_per_atom": 0, "magnetic_order": "none"}, "notes_on_the_results": {"notes": ["No value is given for the mean density of states from −0.3 to 0 eV, since the k-mesh may be too coarse for it.", "Within 1.5 eV of the Fermi level the density of states, per eV and atom and averaged over about 0.1 eV, is highest (31.69) at −0.30 eV. It stays above half of that from −0.42 to −0.23 eV. Within 1.5 eV of the Fermi level it is lowest (0.29) at the lower end of that range."]}, "run_times": {"this_property": ["Our DFT code, r²SCAN single point with density of states (8 atoms, 240 k-points, 1,620-point k-mesh for the density of states): 35 s on 16 vCPUs (AMD EPYC)."]}}